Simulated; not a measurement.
{"formula": "ScPt2In", "space_group": "Fm-3m", "property": "surface energy and work function", "of": {"face": "(1 0 0)", "terminations": ["ScIn, with 2 Pt at 1.64 Å beneath it as cut", "2 Pt, with ScIn at 1.64 Å beneath it as cut"]}, "method": {"name": "r²SCAN on a slab", "program": "dft", "known_error": "In our r²SCAN tests, work functions were 0.2 eV too low on average and up to 0.7 (37 faces of 16 crystals), and five elements' mean surface energies within 21% of measurement; compounds' are untested."}, "notes": ["The surface stress is rough: in our test on one face of a metal, it went from 0.8 to 1.9 N/m with the mesh and the thickness.", "The cut breaks 18.7 Pt–In (2.84 Å), 18.7 Sc–Pt (2.84 Å), 9.3 Pt–Pt (3.27 Å) and 9.3 Sc–In (3.27 Å) bonds per nm², for the two new faces together.", "The slab's two sides differ, so its energy and stress are their means, and any pair of numbers is in the order of the terminations.", "The slab is bare and stoichiometric. A learned potential (PET-OMat) chose its cut and starting positions, from which r²SCAN relaxed it, with its middle held. A reconstruction may have been missed, and no other thickness was tried.", "The values leave out spin–orbit coupling.", "The remaining notes are on the crystal's structure and ground state.", "A real form can lie above another if it is made at high pressure or temperature. DFT can also misrank two forms, as r²SCAN puts rutile above anatase, and hcp Co above bcc."], "values": {"mean_surface_energy_J_per_m2": 1.69, "work_function_eV": [3.68, 5.13], "mean_tensile_surface_stress_averaged_over_directions_N_per_m": 1.9, "outer_atoms_move_out_from_slab_middle_A": [{"Sc": -0.14, "In": 0.06}, {"Pt": -0.15}]}, "structure": {"cell": {"a": 6.547}, "sites": [["Sc", "4a", 0, 0, 0], ["Pt", "8c", 0.25, 0.25, 0.25], ["In", "4b", 0.5, 0.5, 0.5]], "relaxed_in": "r²SCAN", "starting_structure": "a calculated one from the Materials Project", "slab": {"atoms": 20, "thickness_A": 16.4, "surface_cell": {"a": 4.63, "b": 4.63, "gamma": 90.0}}}, "ground_state": {"method": "r²SCAN", "program": "dft", "energy_above_hull_meV_per_atom": 12, "magnetic_order": "none"}, "notes_on_the_results": {"notes": ["Another cut of this face gives 1.58 J/m².", "The remaining notes are on the crystal's structure and ground state.", "The crystal lies 12 meV per atom above another structure of this formula, one from our own calculations in space group Pmma."]}, "run_times": {"this_property": ["The learned potential PET-OMat, first guess at the structure, which DFT may not use (4 atoms): 10 s on 4 vCPUs (AMD EPYC).", "The learned potential PET-OMat, screening and relaxations of candidate slabs, 3 runs (at most 112 atoms): from 27 s (1 face) to 1.7 min (8 faces) on 16 vCPUs (AMD EPYC), summing to 2.8 min.", "r²SCAN relaxation in a fixed cell (28 atoms, 48 k-points, cell with vacuum, 4 steps): 2.0 min on 4 vCPUs (Intel Xeon 6975P-C).", "r²SCAN relaxation in a fixed cell, 3 runs (64 k-points, cell with vacuum): from 14 s (16 atoms, 4 steps) to 18 s (20 atoms, 5 steps) on 16 vCPUs, summing to 48 s.", "r²SCAN relaxation in a fixed cell (32 atoms, 40 k-points, cell with vacuum, 8 steps): 5 s on one H100 GPU.", "r²SCAN single point, 7 runs: from 57 s (4 atoms, 2,592 k-points) to 4.5 min (32 atoms, 84 k-points, cell with vacuum) on 4 vCPUs, summing to 14 min.", "r²SCAN single point, 2 runs (20 atoms, 144 k-points, cell with vacuum): 14 to 21 s each on 16 vCPUs (AMD EPYC).", "Together these used 2.2 vCPU-hours and 5 s of an H100.", "These runs were for 5 cuts of its faces together."]}}